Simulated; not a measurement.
{"subject": "A step of wet etching: the Si–N bond of Si(NH₂)(OH)₂–NHSiH₃, attacked in water by F⁻, with 3 further water molecules", "context": "The cluster is a free molecule that stands for one site of silicon nitride, with no lattice to hold it. The etchant is met in ammonium fluoride and buffered HF. Clusters and etchants are crossed systematically, so this needn't be a workable etch, and one step's rate isn't a film's etch rate.", "cluster_smiles": "N[Si:1](O)(O)[NH:2][SiH3]", "etchant_smiles": "[F-:3]", "numbered_atoms": "1 is the centre, 2 leaves it, and 3 or an atom like it attacks. Protons on N, O, S and halogens are free to move, so the names are of the starting forms.", "total_charge": -1, "method": {"search": "A learned potential (OrbMol-v2), with a correction for the solvent that we fitted to DFT, searched at random for the complexes, intermediates and saddles, with protons passing directly or by way of the other molecules. It kept only paths on which the named etchant breaks the named bond, though a water may bind the centre too, and which leave the cluster's other bonds whole. So an attack by another of the molecules, on another bond or on a capping group may be faster. Most of that search ran on a quicker network that we taught to copy the potential, which then refined the lowest. All structures are closed shells, so no path by way of radicals, or of the solid's own electrons and holes, was searched.", "structures_and_vibrations": "B3LYP-D4 in PySCF, in a C-PCM continuum of water with SMD's radii (but at least 2 Å for metals), then converged the lowest candidates, followed each saddle downhill to both its ends by relaxations in short steps, and gave the vibrations, by differences of its forces. Its basis is def2-SVP on H to F, and def2-TZVP on heavier atoms without the main groups' f functions, with diffuse functions on N, chalcogens and halogens. Every structure, vibration and energy here is from DFT or beyond. ", "energies": "Final energies are single points by PySCF, in the def2-TZVPD basis with density fitting, in SMD's continuum of water at 25 °C, with SMD18's radii for Br and I and at least 2 Å for each metal. Elements past Kr have def2's scalar-relativistic core potentials, and there is no other relativity, no spin–orbit coupling and no counterpoise correction. The second continuum is C-PCM, with 1.2 times the van der Waals radii (1.32 Å for H, and at least 2.4 Å for metals) and no surface tensions. The values in a vacuum are on the same structures. There most ions with two or more negative charges don't bind their last electrons, which only the basis holds in. CCSD(T) is a composite estimate of its basis limit in a vacuum, with ωB97M-V's solvation energy added: Hartree–Fock in quadruple zeta, MP2's correlation extrapolated from triple and quadruple zeta (both by PySCF), and Psi4's DLPNO-CCSD(T) less its local MP2 in triple zeta, with its normal cut-offs, but for a tight one on pairs and looser ones on triples. The bases are jun-cc-pV(n+d)Z for H, B to F and Al to Cl, cc-pwCVnZ for the d block, and aug-cc-pwCVnZ less its highest diffuse shell for the heavier p block, with core potentials from Cu on. The d block's outer cores and the heavier p block's d shells are correlated, and other cores are frozen. On 14 small reactions of ours, the local approximation was 0.014 eV (0.6% of their mean size) from canonical CCSD(T) on average, and at most 0.04 eV (3%), and bound every complex a little too weakly.", "charges_and_bond_orders": "Charges, Wiberg's bond orders (both in intrinsic atomic orbitals) and frontier levels are ωB97M-V's in SMD. Atoms are numbered by their lines in that point's own structure, and angles are in degrees.", "free_energies": "A free energy adds to each method's energy the zero-point and thermal terms of a rigid rotor and harmonic oscillator, with Grimme's free-rotor entropy for soft modes, at 1 mol/L. Each state is the lowest arrangement that was found for it, with no symmetry number or entropy of conformers, so values are for one bond. Changes of conformer and of hydrogen bonds, the moves of protons away from an intermediate's centre or within the reactants' and products' complexes, and a metal's uptake of water are all taken to be fast.", "barriers_and_rates": "The barrier is the largest rise in free energy along the path, from the separate reactants, their complex, or any intermediate that is reached before that rise's top. B3LYP-D4, with estimated thermal terms, judges which minima off the path are so reached. But where such a minimum seemed deep enough to raise the barrier, and its way in lay within about 30 kJ/mol of that top, ωB97M-V at 25 °C settles it for all methods. Every method's barrier is along the path that is lowest by ωB97M-V, which needn't be its own lowest. Rates are Eyring's, with no tunnelling or recrossing. The continuum is that of pure water at 25 °C at every temperature, which is a rough stand-in for a hot or concentrated bath, and its own entropy is counted in the energy. Bringing molecules together costs a gas's entropy here, so a barrier from the separate reactants probably grows too fast with temperature, by roughly 15 kJ/mol in 100 K, and these rates give no reliable activation energy."}, "known_errors": "These calculations missed their check against measurements, in every method. On 31 measured rates of molecules in water, ωB97M-V's barriers are 13 kJ/mol (17%) off on average, which is over a hundredfold in rate. It orders 49 of 53 clearly different pairs of molecules' rates rightly, but its differences are about as far off as the measured ones are large. Against 19 etch rates of Si, Ge and their compounds, each taken as one site's barrier, it's 27 kJ/mol (30%) off, and orders only 16 of 21 clear pairs rightly, so it doesn't predict selectivities. Its 22 activation energies are 30 kJ/mol (51%) too low on average. No molecule tested an oxidation, fluoride's attack on Si, or any bond of Si or Ge but Si–O, and nothing tested HfO₂, ZrO₂, a low-k film or any III–V compound but AlN. For Si–N bonds, ωB97M-V's barriers are 38 kJ/mol (40%) too low on average against six etch rates of silicon nitride, and they wrongly make it faster than silica in dilute HF. In our own tests, three new searches in place of the one, with an earlier and less thorough way of following them up, moved 102 barriers by 4 kJ/mol (6%) on average, 13 of them by over 10, and by at most 26. Converging and vibrating the structures again in a triple-zeta basis on every atom moved 21 smaller cases' barriers by 1.2 kJ/mol (1.4%) on average, and by at most 4. The forces leave out the grid's response. Adding it, on a finer grid, moved 34 structures' free energies by 0.3 kJ/mol on average (0.4% of a typical barrier), and by at most 3.", "separate_reactants": {"about": "The zero of every level is the cluster alone at 1 mol/L, and the etchant together with its waters at 1 mol/L, each in the continuum.", "cluster": {"centre": "Si2", "centre's_charge": 1.86, "centre's_neighbours": [{"atoms": "Si2–N5", "group": "NH(Si), which leaves", "length_ang": 1.712, "bond_order": 0.77, "charge": -1.21, "hydrogen_bonds_accepted": 0}, {"atoms": "Si2–N1", "group": "NH₂", "length_ang": 1.702, "bond_order": 0.82, "charge": -1.06, "hydrogen_bonds_accepted": 0, "angle_from_the_leaving_atom": 106}, {"atoms": "Si2–O3", "group": "OH", "length_ang": 1.654, "bond_order": 0.73, "charge": -0.92, "hydrogen_bonds_accepted": 0, "angle_from_the_leaving_atom": 109}, {"atoms": "Si2–O4", "group": "OH", "length_ang": 1.652, "bond_order": 0.73, "charge": -0.92, "hydrogen_bonds_accepted": 0, "angle_from_the_leaving_atom": 116}], "highest_filled_eV": -9.801, "lowest_empty_eV": 0.714}, "etchant_with_its_waters": {"molecules": "F⁻ + 3 H₂O", "highest_filled_eV": -11.043, "imaginary_modes_counted_as_real_per_cm": ["44i"]}}, "mechanism": "associative: the centre takes a new group, and the bond breaks afterwards", "lowest_path_found": [{"point": "the reactants' complex", "molecules": "Si₂H₈N₂O₂ + F⁻ + 3 H₂O", "free_energy_at_25_C_kJ_per_mol": {"ωB97M-V": 21.1, "PBE0-D3(BJ)": 14.6, "r²SCAN-D4": 9.6, "LC-ωPBE-D3(BJ)": 25.8, "CCSD(T)": 25.9, "ωB97M-V in C-PCM": 14.9}, "energy_without_thermal_terms_by_ωB97M-V_kJ_per_mol": -59.8, "centre": "Si2", "centre's_charge": 1.84, "centre's_neighbours": [{"atoms": "Si2–N5", "group": "NH(Si), which leaves", "length_ang": 1.716, "bond_order": 0.77, "charge": -1.2, "hydrogen_bonds_accepted": 0}, {"atoms": "Si2–N1", "group": "NH₂", "length_ang": 1.731, "bond_order": 0.73, "charge": -1.04, "hydrogen_bonds_accepted": 1, "angle_from_the_leaving_atom": 110}, {"atoms": "Si2–O3", "group": "OH", "length_ang": 1.635, "bond_order": 0.78, "charge": -0.96, "hydrogen_bonds_accepted": 0, "angle_from_the_leaving_atom": 109}, {"atoms": "Si2–O4", "group": "OH", "length_ang": 1.646, "bond_order": 0.75, "charge": -0.94, "hydrogen_bonds_accepted": 0, "angle_from_the_leaving_atom": 108}]}, {"point": "saddle 1", "what": "Between the two ends of its descents, Si2–F7 forms.", "unstable_mode_per_cm": "120i", "that_mode_mostly_changes": ["Si2–F7"], "free_energy_at_25_C_kJ_per_mol": {"ωB97M-V": 40.9, "PBE0-D3(BJ)": 47.7, "r²SCAN-D4": 37.1, "LC-ωPBE-D3(BJ)": 50.4, "CCSD(T)": 47.6, "ωB97M-V in C-PCM": 43.6}, "energy_without_thermal_terms_by_ωB97M-V_kJ_per_mol": -34.9, "centre": "Si2", "centre's_charge": 1.83, "centre's_neighbours": [{"atoms": "Si2–N5", "group": "NH(Si), which leaves", "length_ang": 1.721, "bond_order": 0.76, "charge": -1.19, "hydrogen_bonds_accepted": 0}, {"atoms": "Si2–N1", "group": "NH₂", "length_ang": 1.737, "bond_order": 0.74, "charge": -1.01, "hydrogen_bonds_accepted": 1, "angle_from_the_leaving_atom": 120}, {"atoms": "Si2–O3", "group": "OH", "length_ang": 1.664, "bond_order": 0.71, "charge": -0.92, "hydrogen_bonds_accepted": 0, "angle_from_the_leaving_atom": 115}, {"atoms": "Si2–O4", "group": "OH", "length_ang": 1.679, "bond_order": 0.69, "charge": -0.94, "hydrogen_bonds_accepted": 0, "angle_from_the_leaving_atom": 104}, {"atoms": "Si2–F7", "group": "F", "length_ang": 2.358, "bond_order": 0.14, "charge": -0.67, "hydrogen_bonds_accepted": 2, "angle_from_the_leaving_atom": 78}]}, {"point": "intermediate 1", "what": "an adduct", "molecules": "Si₂H₈N₂O₂F⁻ + 3 H₂O", "free_energy_at_25_C_kJ_per_mol": {"ωB97M-V": 34.2, "PBE0-D3(BJ)": 37.8, "r²SCAN-D4": 28.6, "LC-ωPBE-D3(BJ)": 43.9, "CCSD(T)": 35.1, "ωB97M-V in C-PCM": 26.9}, "energy_without_thermal_terms_by_ωB97M-V_kJ_per_mol": -51.0, "centre": "Si2", "centre's_charge": 1.82, "centre's_neighbours": [{"atoms": "Si2–N5", "group": "NH(Si), which leaves", "length_ang": 1.747, "bond_order": 0.73, "charge": -1.19, "hydrogen_bonds_accepted": 0}, {"atoms": "Si2–N1", "group": "NH₂", "length_ang": 1.756, "bond_order": 0.72, "charge": -1.01, "hydrogen_bonds_accepted": 1, "angle_from_the_leaving_atom": 124}, {"atoms": "Si2–O3", "group": "OH", "length_ang": 1.71, "bond_order": 0.65, "charge": -0.89, "hydrogen_bonds_accepted": 1, "angle_from_the_leaving_atom": 117}, {"atoms": "Si2–O4", "group": "OH", "length_ang": 1.766, "bond_order": 0.55, "charge": -0.91, "hydrogen_bonds_accepted": 1, "angle_from_the_leaving_atom": 95}, {"atoms": "Si2–F7", "group": "F", "length_ang": 1.783, "bond_order": 0.42, "charge": -0.66, "hydrogen_bonds_accepted": 0, "angle_from_the_leaving_atom": 88}]}, {"point": "saddle 2", "what": "Between the two ends of its descents, H15 moves from O9 to N5.", "unstable_mode_per_cm": "932i", "that_mode_mostly_changes": ["O9–H15", "N5–H15"], "free_energy_at_25_C_kJ_per_mol": {"ωB97M-V": 69.2, "PBE0-D3(BJ)": 65.3, "r²SCAN-D4": 54.2, "LC-ωPBE-D3(BJ)": 72.6, "CCSD(T)": 72.7, "ωB97M-V in C-PCM": 66.7}, "energy_without_thermal_terms_by_ωB97M-V_kJ_per_mol": -7.1, "centre": "Si2", "centre's_charge": 1.83, "centre's_neighbours": [{"atoms": "Si2–N5", "group": "NH₂(Si), which leaves", "length_ang": 1.916, "bond_order": 0.49, "charge": -1.04, "hydrogen_bonds_accepted": 0}, {"atoms": "Si2–N1", "group": "NH₂", "length_ang": 1.739, "bond_order": 0.75, "charge": -1.02, "hydrogen_bonds_accepted": 1, "angle_from_the_leaving_atom": 92}, {"atoms": "Si2–O3", "group": "OH", "length_ang": 1.693, "bond_order": 0.67, "charge": -0.89, "hydrogen_bonds_accepted": 1, "angle_from_the_leaving_atom": 88}, {"atoms": "Si2–O4", "group": "OH", "length_ang": 1.688, "bond_order": 0.68, "charge": -0.92, "hydrogen_bonds_accepted": 0, "angle_from_the_leaving_atom": 89}, {"atoms": "Si2–F7", "group": "F", "length_ang": 1.746, "bond_order": 0.47, "charge": -0.66, "hydrogen_bonds_accepted": 0, "angle_from_the_leaving_atom": 178}], "other_changing_bonds": [{"atoms": "N5–H15", "length_ang": 1.234, "bond_order": 0.49}, {"atoms": "O9–H15", "length_ang": 1.299, "bond_order": 0.36}]}, {"point": "intermediate 2", "what": "an adduct", "molecules": "Si₂H₉N₂O₂F + OH⁻ + 2 H₂O", "free_energy_at_25_C_kJ_per_mol": {"ωB97M-V": 57.5, "PBE0-D3(BJ)": 59.5, "r²SCAN-D4": 47.6, "LC-ωPBE-D3(BJ)": 63.4, "CCSD(T)": 61.9, "ωB97M-V in C-PCM": 60.5}, "energy_without_thermal_terms_by_ωB97M-V_kJ_per_mol": -23.5, "centre": "Si2", "centre's_charge": 1.85, "centre's_neighbours": [{"atoms": "Si2–N5", "group": "NH₂(Si), which leaves", "length_ang": 2.084, "bond_order": 0.35, "charge": -0.94, "hydrogen_bonds_accepted": 0}, {"atoms": "Si2–N1", "group": "NH₂", "length_ang": 1.737, "bond_order": 0.76, "charge": -1.03, "hydrogen_bonds_accepted": 1, "angle_from_the_leaving_atom": 87}, {"atoms": "Si2–O3", "group": "OH", "length_ang": 1.68, "bond_order": 0.69, "charge": -0.91, "hydrogen_bonds_accepted": 0, "angle_from_the_leaving_atom": 83}, {"atoms": "Si2–O4", "group": "OH", "length_ang": 1.647, "bond_order": 0.76, "charge": -0.97, "hydrogen_bonds_accepted": 0, "angle_from_the_leaving_atom": 89}, {"atoms": "Si2–F7", "group": "F", "length_ang": 1.705, "bond_order": 0.51, "charge": -0.65, "hydrogen_bonds_accepted": 0, "angle_from_the_leaving_atom": 176}]}, {"point": "saddle 3", "what": "Between the two ends of its descents, H23 moves from O3 to O10.", "unstable_mode_per_cm": "824i", "that_mode_mostly_changes": ["O10–H23", "O3–H23"], "free_energy_at_25_C_kJ_per_mol": {"ωB97M-V": 62.5, "PBE0-D3(BJ)": 61.5, "r²SCAN-D4": 48.5, "LC-ωPBE-D3(BJ)": 68.5, "CCSD(T)": 69.9, "ωB97M-V in C-PCM": 62.9}, "energy_without_thermal_terms_by_ωB97M-V_kJ_per_mol": -11.3, "centre": "Si2", "centre's_charge": 1.83, "centre's_neighbours": [{"atoms": "Si2–N5", "group": "NH₂(Si), which leaves", "length_ang": 2.105, "bond_order": 0.33, "charge": -0.96, "hydrogen_bonds_accepted": 0}, {"atoms": "Si2–N1", "group": "NH₂", "length_ang": 1.75, "bond_order": 0.73, "charge": -1.02, "hydrogen_bonds_accepted": 1, "angle_from_the_leaving_atom": 87}, {"atoms": "Si2–O3", "group": "OH", "length_ang": 1.621, "bond_order": 0.84, "charge": -1.06, "hydrogen_bonds_accepted": 0, "angle_from_the_leaving_atom": 89}, {"atoms": "Si2–O4", "group": "OH", "length_ang": 1.688, "bond_order": 0.68, "charge": -0.93, "hydrogen_bonds_accepted": 0, "angle_from_the_leaving_atom": 83}, {"atoms": "Si2–F7", "group": "F", "length_ang": 1.726, "bond_order": 0.49, "charge": -0.66, "hydrogen_bonds_accepted": 0, "angle_from_the_leaving_atom": 173}], "other_changing_bonds": [{"atoms": "O3–H23", "length_ang": 1.205, "bond_order": 0.43}, {"atoms": "O10–H23", "length_ang": 1.219, "bond_order": 0.43}]}, {"point": "intermediate 3", "what": "an adduct", "molecules": "Si₂H₈N₂O₂F⁻ + 3 H₂O", "free_energy_at_25_C_kJ_per_mol": {"ωB97M-V": 44.7, "PBE0-D3(BJ)": 49.8, "r²SCAN-D4": 37.8, "LC-ωPBE-D3(BJ)": 51.0, "CCSD(T)": 48.6, "ωB97M-V in C-PCM": 44.8}, "energy_without_thermal_terms_by_ωB97M-V_kJ_per_mol": -24.0, "centre": "Si2", "centre's_charge": 1.82, "centre's_neighbours": [{"atoms": "Si2–N5", "group": "NH₂(Si), which leaves", "length_ang": 2.155, "bond_order": 0.3, "charge": -0.95, "hydrogen_bonds_accepted": 0}, {"atoms": "Si2–N1", "group": "NH₂", "length_ang": 1.731, "bond_order": 0.79, "charge": -1.05, "hydrogen_bonds_accepted": 0, "angle_from_the_leaving_atom": 86}, {"atoms": "Si2–O3", "group": "O", "length_ang": 1.615, "bond_order": 0.85, "charge": -1.04, "hydrogen_bonds_accepted": 3, "angle_from_the_leaving_atom": 90}, {"atoms": "Si2–O4", "group": "OH", "length_ang": 1.692, "bond_order": 0.66, "charge": -0.92, "hydrogen_bonds_accepted": 0, "angle_from_the_leaving_atom": 82}, {"atoms": "Si2–F7", "group": "F", "length_ang": 1.722, "bond_order": 0.49, "charge": -0.66, "hydrogen_bonds_accepted": 0, "angle_from_the_leaving_atom": 172}]}, {"point": "saddle 4", "what": "Between the two ends of its descents, Si2–N5 breaks.", "unstable_mode_per_cm": "144i", "that_mode_mostly_changes": ["Si2–N5"], "free_energy_at_25_C_kJ_per_mol": {"ωB97M-V": 43.2, "PBE0-D3(BJ)": 49.5, "r²SCAN-D4": 37.3, "LC-ωPBE-D3(BJ)": 51.8, "CCSD(T)": 47.2, "ωB97M-V in C-PCM": 42.3}, "energy_without_thermal_terms_by_ωB97M-V_kJ_per_mol": -23.1, "note": "By ωB97M-V, with the thermal terms, it lies under a neighbouring minimum, and so is no barrier from that side.", "centre": "Si2", "centre's_charge": 1.83, "centre's_neighbours": [{"atoms": "Si2–N5", "group": "NH₂(Si), which leaves", "length_ang": 2.342, "bond_order": 0.22, "charge": -0.97, "hydrogen_bonds_accepted": 0}, {"atoms": "Si2–N1", "group": "NH₂", "length_ang": 1.726, "bond_order": 0.79, "charge": -1.05, "hydrogen_bonds_accepted": 0, "angle_from_the_leaving_atom": 83}, {"atoms": "Si2–O3", "group": "O", "length_ang": 1.605, "bond_order": 0.87, "charge": -1.04, "hydrogen_bonds_accepted": 3, "angle_from_the_leaving_atom": 88}, {"atoms": "Si2–O4", "group": "OH", "length_ang": 1.683, "bond_order": 0.68, "charge": -0.92, "hydrogen_bonds_accepted": 0, "angle_from_the_leaving_atom": 80}, {"atoms": "Si2–F7", "group": "F", "length_ang": 1.699, "bond_order": 0.51, "charge": -0.65, "hydrogen_bonds_accepted": 0, "angle_from_the_leaving_atom": 172}]}, {"point": "the products' complex", "molecules": "SiH₃NO₂F⁻ + SiH₅N + 3 H₂O", "free_energy_at_25_C_kJ_per_mol": {"ωB97M-V": 5.7, "PBE0-D3(BJ)": 1.2, "r²SCAN-D4": -6.6, "LC-ωPBE-D3(BJ)": 14.3, "CCSD(T)": 5.1, "ωB97M-V in C-PCM": 3.3}, "energy_without_thermal_terms_by_ωB97M-V_kJ_per_mol": -65.2, "centre": "Si2", "centre's_charge": 1.88, "centre's_neighbours": [{"atoms": "Si2–N5", "group": "NH₂(Si), which leaves", "length_ang": 3.692, "bond_order": 0, "charge": -1.01, "hydrogen_bonds_accepted": 1}, {"atoms": "Si2–N1", "group": "NH₂", "length_ang": 1.731, "bond_order": 0.74, "charge": -1.04, "hydrogen_bonds_accepted": 1}, {"atoms": "Si2–O3", "group": "O", "length_ang": 1.58, "bond_order": 0.98, "charge": -1.09, "hydrogen_bonds_accepted": 2}, {"atoms": "Si2–O4", "group": "OH", "length_ang": 1.644, "bond_order": 0.74, "charge": -0.96, "hydrogen_bonds_accepted": 0}, {"atoms": "Si2–F7", "group": "F", "length_ang": 1.643, "bond_order": 0.57, "charge": -0.61, "hydrogen_bonds_accepted": 0}]}], "barrier": {"at_25_C_kJ_per_mol": {"ωB97M-V": 69.2, "PBE0-D3(BJ)": 65.3, "r²SCAN-D4": 54.2, "LC-ωPBE-D3(BJ)": 72.6, "CCSD(T)": 72.7, "ωB97M-V in C-PCM": 66.7}, "range_over_the_methods_kJ_per_mol": 18.5, "that_range_as_percent_of_ωB97M-V's_barrier": 27, "by_ωB97M-V_it_runs": "from the separate reactants to saddle 2", "its_parts_by_ωB97M-V_kJ_per_mol": {"energy_in_a_vacuum": -69.2, "the_continuum": 62.1, "zero_point_energy": 10.5, "thermal_enthalpy": -8.7, "minus_T_times_entropy": 74.6}, "the_same_rise_by_the_structures'_B3LYP-D4_kJ_per_mol": 81.5}, "rates": [{"celsius": 25, "barrier_by_ωB97M-V_kJ_per_mol": 69.2, "log10_of_the_rate_per_second_with_1_mol_per_L_of_etchant": {"ωB97M-V": 0.7, "PBE0-D3(BJ)": 1.3, "r²SCAN-D4": 3.3, "LC-ωPBE-D3(BJ)": 0.1, "CCSD(T)": 0.1, "ωB97M-V in C-PCM": 1.1}, "log10_of_the_dilute_rate_constant_from_the_separate_reactants_by_ωB97M-V_L_per_mol_s": 0.7}, {"celsius": 80, "barrier_by_ωB97M-V_kJ_per_mol": 82.2, "log10_of_the_rate_per_second_with_1_mol_per_L_of_etchant": {"ωB97M-V": 0.7, "PBE0-D3(BJ)": 1.3, "r²SCAN-D4": 2.9, "LC-ωPBE-D3(BJ)": 0.2, "CCSD(T)": 0.2, "ωB97M-V in C-PCM": 1.1}}], "another_path": {"mechanism": "associative: the centre takes a new group, and the bond breaks afterwards", "points": ["the reactants' complex", "saddle 1", "intermediate 1", {"point": "saddle 5", "what": "Between the two ends of its descents, Si2–N5 breaks, H14 moves from O4 to O10 and H15 moves from O10 to N5.", "unstable_mode_per_cm": "802i", "that_mode_mostly_changes": ["O10–H15", "N5–H15"], "free_energy_at_25_C_kJ_per_mol": {"ωB97M-V": 75.4, "PBE0-D3(BJ)": 70.6, "r²SCAN-D4": 60.3, "LC-ωPBE-D3(BJ)": 77.2, "CCSD(T)": 76.5, "ωB97M-V in C-PCM": 76.2}, "energy_without_thermal_terms_by_ωB97M-V_kJ_per_mol": 8.9, "centre": "Si2", "centre's_charge": 1.84, "centre's_neighbours": [{"atoms": "Si2–N5", "group": "NH₂(Si), which leaves", "length_ang": 1.951, "bond_order": 0.46, "charge": -1.04, "hydrogen_bonds_accepted": 0}, {"atoms": "Si2–N1", "group": "NH₂", "length_ang": 1.747, "bond_order": 0.74, "charge": -1.01, "hydrogen_bonds_accepted": 1, "angle_from_the_leaving_atom": 91}, {"atoms": "Si2–O3", "group": "OH", "length_ang": 1.686, "bond_order": 0.68, "charge": -0.91, "hydrogen_bonds_accepted": 0, "angle_from_the_leaving_atom": 87}, {"atoms": "Si2–O4", "group": "OH", "length_ang": 1.678, "bond_order": 0.7, "charge": -0.91, "hydrogen_bonds_accepted": 1, "angle_from_the_leaving_atom": 92}, {"atoms": "Si2–F7", "group": "F", "length_ang": 1.731, "bond_order": 0.48, "charge": -0.66, "hydrogen_bonds_accepted": 0, "angle_from_the_leaving_atom": 178}], "other_changing_bonds": [{"atoms": "N5–H15", "length_ang": 1.211, "bond_order": 0.52}, {"atoms": "O10–H15", "length_ang": 1.32, "bond_order": 0.34}]}, "the products' complex"], "barrier_at_25_C_kJ_per_mol": {"ωB97M-V": 75.4, "PBE0-D3(BJ)": 70.6, "r²SCAN-D4": 60.3, "LC-ωPBE-D3(BJ)": 77.2, "CCSD(T)": 76.5, "ωB97M-V in C-PCM": 76.2}}, "other_minima": [{"point": "intermediate 4", "what": "an adduct", "molecules": "Si₂H₈N₂O₂F⁻ + 3 H₂O", "free_energy_at_25_C_kJ_per_mol": {"ωB97M-V": 12.1, "PBE0-D3(BJ)": 14.3, "r²SCAN-D4": 2.1, "LC-ωPBE-D3(BJ)": 16.7, "CCSD(T)": 14.1, "ωB97M-V in C-PCM": 14.7}, "energy_without_thermal_terms_by_ωB97M-V_kJ_per_mol": -58.3, "centre": "Si2", "centre's_charge": 1.82, "centre's_neighbours": [{"atoms": "Si2–N5", "group": "NH(Si), which leaves", "length_ang": 1.745, "bond_order": 0.72, "charge": -1.19, "hydrogen_bonds_accepted": 0}, {"atoms": "Si2–N1", "group": "NH₃", "length_ang": 2.044, "bond_order": 0.37, "charge": -0.77, "hydrogen_bonds_accepted": 0, "angle_from_the_leaving_atom": 89}, {"atoms": "Si2–O3", "group": "O", "length_ang": 1.618, "bond_order": 0.85, "charge": -1.04, "hydrogen_bonds_accepted": 3, "angle_from_the_leaving_atom": 122}, {"atoms": "Si2–O4", "group": "OH", "length_ang": 1.693, "bond_order": 0.68, "charge": -0.93, "hydrogen_bonds_accepted": 0, "angle_from_the_leaving_atom": 120}, {"atoms": "Si2–F7", "group": "F", "length_ang": 1.746, "bond_order": 0.46, "charge": -0.64, "hydrogen_bonds_accepted": 0, "angle_from_the_leaving_atom": 89}]}], "net_reaction": {"about": "That bond's reaction with the neutral reagent, between separate molecules in the continuum with no explicit water, each at 1 mol/L but for water, which is pure. Against eight measured equilibria, ωB97M-V's net reactions are 28 kJ/mol (109%) too favourable for the four in which HF replaces a borate's OH, and 6 (47%) off on average for the rest. Against the NBS tables (Wagman et al., J. Phys. Chem. Ref. Data 11, Suppl. 2, 1982), ωB97M-V in SMD hydrates a lone HF 14 kJ/mol (43%) too weakly, and a water 4 kJ/mol (16%) too strongly, which by itself makes the side with HF too high.", "smiles": "F + N[Si](O)(O)N[SiH3] >> N[SiH3] + N[Si](O)(O)F", "free_energy_at_25_C_kJ_per_mol": {"ωB97M-V": -77.0, "PBE0-D3(BJ)": -72.2, "r²SCAN-D4": -81.1, "LC-ωPBE-D3(BJ)": -72.1, "CCSD(T)": -75.2, "ωB97M-V in C-PCM": -79.0}, "energy_without_thermal_terms_by_ωB97M-V_kJ_per_mol": -68.4}, "other_saddles_or_held_points": {"about": "These are the structures' own B3LYP-D4 energies, with no thermal terms, above the reactants' complex. None is on the paths above.", "list": [{"between": ["the reactants' complex", "intermediate 4"], "is_a_saddle": true, "energy_kJ_per_mol": 58.9, "changing_bonds_ang": ["Si–F 2.48"]}, {"between": ["the products' complex", "an adduct"], "is_a_saddle": true, "energy_kJ_per_mol": 72.1, "changing_bonds_ang": ["Si–N 2.12", "O–H 1.15", "O–H 1.29"]}, {"between": ["intermediate 4", "an adduct"], "is_a_saddle": true, "energy_kJ_per_mol": 79.2, "changing_bonds_ang": ["N–H 1.24", "O–H 1.29"]}, {"between": ["the products' complex", "intermediate 4"], "is_a_saddle": true, "energy_kJ_per_mol": 85.4, "changing_bonds_ang": ["Si–N 1.94", "N–H 1.22", "O–H 1.31"]}]}, "starts_in_the_search": 9536, "series": ["Si–NHSiH₃, with NH₂ or OH on the centre, in which what changes is the number of OH groups on the centre", "Si(NH₂)(OH)₂–NHSiH₃ with each etchant"], "structures_ang": {"the separate cluster": ["N 1.125 -1.254 0.279", "Si 0.935 0.319 -0.343", "O 1.594 0.679 -1.817", "O 1.819 1.352 0.594", "N -0.753 0.600 -0.397", "Si -1.995 -0.100 0.591", "H 2.022 -1.561 0.650", "H 0.606 -2.039 -0.111", "H 1.221 0.232 -2.591", "H 1.634 1.355 1.545", "H -1.071 1.319 -1.048", "H -1.664 -0.005 2.036", "H -2.218 -1.538 0.284", "H -3.253 0.641 0.328"], "the reactants' complex": ["N 1.367 -0.090 0.139", "Si -0.065 -1.023 0.414", "O -1.025 -0.918 -0.906", "O -0.820 -0.435 1.753", "N 0.337 -2.667 0.697", "Si 1.893 -3.421 0.709", "F -2.538 1.115 -1.181", "O -0.847 2.669 -2.375", "O 0.661 2.695 -0.015", "O -1.816 2.033 1.169", "H 2.055 -0.052 0.893", "H 1.857 -0.236 -0.745", "H -1.625 -0.116 -1.023", "H -1.217 0.471 1.651", "H -0.447 -3.299 0.872", "H 2.797 -2.830 1.731", "H 2.591 -3.302 -0.599", "H 1.697 -4.859 1.016", "H -1.553 2.094 -1.960", "H -1.290 3.504 -2.587", "H 0.206 2.771 -0.885", "H 0.934 1.744 0.031", "H -2.200 1.734 0.301", "H -0.952 2.418 0.898"], "saddle 1": ["N 0.990 1.221 -0.277", "Si 1.011 -0.071 0.884", "O 1.312 -1.574 0.237", "O 2.498 0.270 1.587", "N -0.091 -0.060 2.206", "Si -1.764 -0.479 2.298", "F -1.039 -0.553 -0.177", "O 1.847 0.333 -2.769", "O -0.557 -1.175 -2.740", "O -2.356 1.511 -1.119", "H 0.070 1.559 -0.555", "H 1.567 2.020 -0.014", "H 0.521 -1.945 -0.183", "H 2.848 -0.398 2.193", "H 0.330 0.211 3.095", "H -2.095 -1.869 1.898", "H -2.078 -0.398 3.759", "H -2.709 0.461 1.646", "H 1.608 0.655 -1.850", "H 2.615 -0.243 -2.638", "H -0.782 -0.980 -1.800", "H 0.296 -0.706 -2.865", "H -1.893 0.713 -0.751", "H -2.148 1.496 -2.064"], "intermediate 1": ["N 0.983 0.568 -0.926", "Si 0.370 -0.346 0.443", "O -0.863 -1.502 0.189", "O -0.832 0.911 0.747", "N 1.069 -0.273 2.043", "Si 2.368 -1.221 2.648", "F 1.552 -1.625 0.059", "O -0.905 0.786 -3.005", "O -2.088 2.446 -1.069", "O -2.573 -1.230 -1.970", "H 0.919 1.581 -0.843", "H 1.918 0.318 -1.242", "H -0.496 -2.387 0.048", "H -1.487 0.663 1.413", "H 0.692 0.430 2.675", "H 2.604 -0.795 4.058", "H 2.094 -2.683 2.681", "H 3.657 -1.038 1.925", "H -1.400 1.484 -2.522", "H -0.176 0.585 -2.355", "H -1.612 1.895 -0.386", "H -1.708 3.333 -0.985", "H -2.061 -0.553 -2.467", "H -2.026 -1.348 -1.159"], "saddle 2": ["N 1.670 -0.039 0.861", "Si 0.668 -1.274 0.159", "O -0.844 -1.649 0.822", "O 1.139 -2.145 -1.208", "N -0.220 -0.014 -0.978", "Si 0.601 0.574 -2.427", "F 1.414 -2.458 1.204", "O -3.087 0.037 0.948", "O -1.237 1.900 0.331", "O 0.029 1.503 2.670", "H 0.661 0.882 2.235", "H 2.524 -0.340 1.325", "H -0.793 -2.316 1.522", "H 1.675 -2.923 -0.998", "H -0.668 0.946 -0.344", "H -0.009 1.868 -2.824", "H 2.032 0.799 -2.123", "H 0.460 -0.374 -3.555", "H -1.090 -0.470 -1.277", "H -2.397 -0.660 0.936", "H 1.836 0.831 0.361", "H -2.554 0.841 0.714", "H -1.312 2.683 -0.232", "H -0.498 1.797 1.880"], "intermediate 2": ["N -0.309 2.283 0.691", "Si 0.863 1.538 -0.352", "O 0.878 1.775 -2.016", "O 1.815 0.340 0.257", "N -0.593 0.120 -0.810", "Si -0.190 -1.017 -2.134", "F 2.024 2.755 -0.072", "O -0.406 0.314 2.885", "O -1.748 -2.833 1.074", "O 0.569 -1.651 1.316", "H -1.766 -3.207 0.181", "H -0.101 3.227 1.012", "H 1.516 2.444 -2.304", "H 1.360 -0.487 0.650", "H -0.782 -0.404 0.052", "H -0.929 -2.281 -1.905", "H -0.637 -0.408 -3.403", "H 1.259 -1.285 -2.143", "H -1.466 0.609 -1.037", "H -0.365 1.056 2.239", "H -1.305 2.198 0.503", "H -0.041 -0.460 2.366", "H -0.832 -2.403 1.156", "H 1.184 -2.225 1.794"], "saddle 3": ["N 0.559 -0.453 -1.892", "Si -0.129 0.990 -1.181", "O -1.376 0.884 -0.151", "O 0.672 2.469 -1.318", "N 1.189 0.701 0.435", "Si 0.781 1.658 1.883", "F -1.053 1.291 -2.608", "O -1.331 -2.538 -1.327", "O 0.652 -2.029 1.557", "O -1.799 -1.200 1.010", "H 1.451 -0.809 -1.556", "H 1.158 -0.300 0.698", "H 2.146 0.885 0.118", "H 0.352 2.990 -2.068", "H 0.809 -2.739 0.918", "H 2.017 1.838 2.687", "H -0.205 0.904 2.681", "H 0.264 2.987 1.508", "H -0.655 -1.856 -1.571", "H -1.661 -2.194 -0.463", "H -0.306 -1.764 1.413", "H 0.547 -0.487 -2.910", "H -1.597 -0.134 0.455", "H -2.484 -1.094 1.683"], "intermediate 3": ["N 0.952 -1.303 -2.053", "Si 0.298 0.028 -1.161", "O -0.877 -0.138 -0.065", "O 1.153 1.488 -1.159", "N 1.757 -0.472 0.343", "Si 2.019 0.772 1.590", "F -0.678 0.520 -2.492", "O -0.636 -1.299 2.247", "O -2.113 2.049 0.701", "O -3.106 -1.288 -0.837", "H 1.436 -2.075 -1.605", "H 1.443 -1.351 0.764", "H 2.639 -0.684 -0.135", "H 0.793 2.127 -1.790", "H -1.634 1.217 0.391", "H 3.106 1.657 1.120", "H 2.445 0.116 2.851", "H 0.784 1.536 1.839", "H -0.734 -0.837 1.349", "H -0.914 -0.640 2.898", "H -3.015 1.951 0.362", "H 0.447 -1.621 -2.876", "H -2.240 -0.836 -0.578", "H -3.326 -0.918 -1.703"], "saddle 4": ["N 0.951 -1.280 -2.067", "Si 0.239 0.056 -1.239", "O -0.889 -0.127 -0.111", "O 1.125 1.486 -1.191", "N 1.822 -0.489 0.399", "Si 2.042 0.761 1.623", "F -0.713 0.529 -2.564", "O -0.644 -1.322 2.197", "O -2.100 2.042 0.759", "O -3.121 -1.341 -0.806", "H 1.418 -2.033 -1.572", "H 1.484 -1.369 0.796", "H 2.695 -0.698 -0.093", "H 0.806 2.143 -1.826", "H -1.631 1.222 0.410", "H 3.105 1.675 1.148", "H 2.475 0.163 2.914", "H 0.789 1.506 1.855", "H -0.731 -0.851 1.307", "H -0.957 -0.679 2.849", "H -2.955 2.045 0.307", "H 0.460 -1.636 -2.884", "H -2.262 -0.868 -0.575", "H -3.408 -0.936 -1.637"], "the products' complex": ["N 0.331 -0.938 -2.443", "Si -0.335 0.532 -1.818", "O -1.566 0.267 -0.864", "O 0.911 1.423 -1.220", "N 1.968 0.244 1.053", "Si 1.172 0.831 2.487", "F -0.803 1.476 -3.080", "O 0.941 -2.445 -0.068", "O -2.482 2.259 0.614", "O -1.592 -1.701 0.867", "H 1.150 -0.853 -3.047", "H 1.746 -0.724 0.784", "H 2.984 0.360 1.034", "H 1.334 1.053 -0.391", "H -2.138 1.515 0.033", "H 1.577 2.244 2.684", "H 1.502 0.077 3.728", "H -0.289 0.745 2.269", "H 0.827 -1.965 -0.927", "H 0.066 -2.312 0.361", "H -3.080 2.761 0.041", "H -0.325 -1.591 -2.875", "H -1.607 -0.949 0.192", "H -2.292 -2.308 0.587"], "saddle 5": ["N -1.150 1.509 0.260", "Si 0.302 0.570 0.002", "O 0.660 -0.058 -1.521", "O 1.387 0.230 1.235", "N -0.671 -1.089 0.327", "Si -1.423 -1.945 -1.019", "F 1.157 2.031 -0.358", "O -2.351 1.964 -2.266", "O 3.856 1.353 1.309", "O 1.120 -2.388 1.535", "H 2.952 0.945 1.281", "H -1.020 2.488 0.507", "H 1.167 0.547 -2.081", "H 1.396 -0.730 1.517", "H 0.129 -1.810 0.881", "H -2.437 -2.873 -0.451", "H -2.116 -1.038 -1.961", "H -0.408 -2.750 -1.733", "H -1.364 -0.937 1.068", "H -1.922 1.790 -1.385", "H -1.917 1.117 0.802", "H -2.425 2.928 -2.313", "H 4.327 0.859 1.995", "H 0.752 -2.712 2.369"], "intermediate 4": ["N 1.982 -0.737 0.081", "Si 0.220 0.012 0.797", "O 0.129 1.019 -0.466", "O 1.168 0.470 2.123", "N -0.441 -1.601 0.729", "Si -2.022 -2.066 1.226", "F -1.232 0.553 1.601", "O 0.319 -0.069 -2.850", "O 2.205 2.540 -0.987", "O -2.070 2.369 -0.831", "H 2.411 -1.452 0.676", "H 2.664 0.020 -0.014", "H -1.223 1.837 -0.659", "H 0.643 0.889 2.820", "H 0.111 -2.344 0.306", "H -3.119 -1.351 0.519", "H -2.169 -3.515 0.909", "H -2.271 -1.912 2.685", "H 0.220 0.335 -1.930", "H -0.577 -0.335 -3.101", "H 2.411 2.368 -1.917", "H 1.870 -1.142 -0.852", "H -2.638 2.159 -0.076", "H 1.408 1.953 -0.789"]}, "run_times": ["search by a learned potential (OrbMol-v2) plus a model of solvation (24 atoms): 687 s on 32 vCPUs (AMD EPYC).", "convergence of saddles, with the descents to their ends, by B3LYP-D4 in C-PCM water, in PySCF, 10 runs (24 atoms): 260 to 635 s each on 8 vCPUs (AMD EPYC, Intel Xeon).", "relaxation of the lowest candidates by B3LYP-D4 in C-PCM water, in PySCF, 6 runs (24 atoms): 243 to 492 s each on 8 vCPUs (AMD EPYC).", "vibrations by B3LYP-D4 in C-PCM water, in PySCF, 12 runs (14 to 24 atoms): 113 to 732 s each on 16 vCPUs (AMD EPYC, Intel Xeon).", "search by a learned potential (OrbMol-v2) plus a model of solvation, 2 runs (10 to 14 atoms): 58 to 170 s each on 16 vCPUs (AMD EPYC, Intel Xeon).", "relaxation of the lowest candidates by B3LYP-D4 in C-PCM water, in PySCF, 5 runs (2 to 14 atoms): 12 to 165 s each on 4 vCPUs (AMD EPYC, Intel Xeon).", "vibrations by B3LYP-D4 in C-PCM water, in PySCF, 4 runs (2 to 10 atoms): 7 to 91 s each on 4 vCPUs (AMD EPYC, Intel Xeon).", "search by a learned potential (OrbMol-v2) plus a model of solvation, 3 runs (2 to 9 atoms): 11 to 216 s each on 4 vCPUs (AMD EPYC).", "def2-TZVPD single points in PySCF, in four functionals in SMD water, and in ωB97M-V also in C-PCM and a vacuum, 16 runs (2 to 24 atoms): 11 to 925 s each on 4 vCPUs (AMD EPYC, Intel Xeon)."]}